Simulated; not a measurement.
{"formula": "K3Cr(OH)6", "space_group": "R-3c", "property": "band gap", "method": {"name": "HSE06, without phonons or spin–orbit coupling", "program": "dft", "known_error": "In our tests on 44 magnetic insulators of 3d metals, HSE06 missed the measured gap, mostly an edge of absorption, by 0.7 eV on average, and was usually too wide."}, "notes": ["Excitations within a partly filled d shell can absorb light far below this gap.", "Coordinates of k are in the reciprocal axes of the conventional cell.", "The remaining notes are on the crystal's structure and ground state.", "r²SCAN+U can choose the wrong magnetic order, or give one to a crystal that really has none."], "values": {"band_gap_eV": 4.64, "gap_type": "indirect", "valence_top_at": "zone-boundary point k = (0, 1, 0.5)", "conduction_bottom_at": "Γ", "least_direct_gap_eV": 4.73, "least_direct_gap_at": "Γ", "sizes_of_the_largest_moments_within_atomic_spheres_μB": {"Cr": 2.51}}, "structure": {"cell": {"a": 10.644, "c": 11.082}, "sites": [["K", "18e", 0.3777, 0, 0.25], ["Cr", "6b", 0, 0, 0], ["O", "36f", 0.0127, 0.1595, 0.3934], ["H", "36f", 0.0605, 0.1547, 0.3214]], "relaxed_in": "r²SCAN+U (U = 1 eV on Cr)", "starting_structure": "a calculated one from the Materials Project"}, "ground_state": {"method": "r²SCAN+U", "program": "dft", "energy_above_hull_meV_per_atom": 0, "band_gap_eV": 3.34, "magnetic_order": "antiferromagnetic"}, "run_times": {"this_property": ["HSE06 single point with band energies (32 atoms, 3×3×3 k-mesh, bands at 3 k-points, spin-polarised): 59 s on 16 vCPUs (AMD EPYC)."]}}